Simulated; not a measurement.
{"guest": "As", "face": "Mo(111)", "about": "As in place of Mo, from the face inwards. That bears on whether it gathers at the face of a growing film of Mo, or is buried in it. The face was cut from the crystal with a = 3.15 Å.", "method": "Plane-wave PAW DFT in VASP 6.6.1, with its usual datasets at 450 eV. rev-vdW-DF2 made the structures, from the proposals of the learned potential PET-MAD. RPBE, BEEF-vdW and r²SCAN+rVV10 are single points on those, with all lengths scaled to each one's own lattice. The face is an ideal one, in a small cell with no other defect, and energies are electronic unless they say otherwise. The slab is Mo36, 9.7 Å thick with its lowest 9 atoms held, in a cell of 0.52 nm² by 23.5 Å. Its k-mesh is 3×3 for structures and 5×5 for energies, which are extrapolated from a Gaussian smearing of 0.2 eV, and have a dipole correction. The slab's runs have no spin, and each state was tested for a magnet from one start in rev-vdW-DF2. As the clean slab relaxed, an atom moved by 0.34 Å from the ideal cut. Against rev-vdW-DF2's, lengths are +0.9% in RPBE, +0.6% in BEEF-vdW, +0.0% in r²SCAN+rVV10. The guest is counted from AsH3 less 3/2 H2, in the gas, and the atom that it replaces from solid Mo.", "search": "One Mo atom was replaced in each of 4 of its planes. At each site, PET-MAD relaxed 32 starts up to 1.5 Å off the site, and DFT the lowest one or two that stayed within 2.4 Å of it and left the other atoms on theirs. Any structure in which whole planes of the film had slid was set aside, even if lower, since these values are for the unfaulted film. The guest may be lower between the atoms, on top of the face, or where a neighbour has filled the site, none of which is sought here, and nor is any barrier.", "known_errors": ["Our check against measurements, mostly quoted ones, had only lone atoms in pure metals, with no halogen and only two on a lattice site. It added the interstitials' zero-point energies. For the deepest H's energy against the enthalpy of solution in the bulk, in 14 cases (H), rev-vdW-DF2 was off by a mean 0.11 eV (24% of their mean size), and by 21% in the changes between them, which met our mark. The first figure is 42% in RPBE, 52% in BEEF-vdW and 23% in r²SCAN+rVV10. For the face's state against the deepest, beside the enthalpy of segregation, in 15 cases (C, S, Si and H), rev-vdW-DF2 was off by a mean 0.29 eV (23% of their mean size), and by 56% in the changes between them, which missed our mark. The first figure is 25% in RPBE, 25% in BEEF-vdW and 30% in r²SCAN+rVV10. Those on a lattice site were off by 0.70 eV (50%) and 0.75 eV (79%), against measurements that we had marked beforehand as weak.", "In random samples, the differences between a case's states and tops moved by a mean 0.01 eV (1% of their mean size) and at most 0.10 eV, in 174 cases, with two more k-points each way in rev-vdW-DF2. Lone atoms' formation energies then moved by a mean 0.01 eV (1% of their mean size) and at most 0.14 eV, in 171 cases. The Bader charges' grid wasn't tested.", "Our DFT code, a second code with its own datasets, differed on the energies between states and tops by a mean 0.02 eV (1% of their mean size) and at most 0.14 eV, in 122 cases, and in r²SCAN+rVV10 by a mean 0.02 eV (1% of their mean size) and at most 0.15 eV, in 122 cases. It didn't repeat the formation energies.", "On lattice sites, a larger slab moved those differences in rev-vdW-DF2 by a mean 0.11 eV (13% of their mean size) and at most 0.53 eV, in 18 cases, and the formation energies by a mean 0.09 eV (5% of their mean size) and at most 0.59 eV, in 20 cases.", "Between the atoms, a larger slab moved those differences in rev-vdW-DF2 by a mean 0.08 eV (4% of their mean size) and at most 0.37 eV, in 9 cases, and the formation energies by a mean 0.05 eV (4% of their mean size) and at most 0.20 eV, in 9 cases.", "With three times the starts, on the same potential, 1 of 119 states and 1 of 15 tops were new or over 0.05 eV lower."], "sites": [{"site_under_the_outermost_atoms_Å": 0.0, "the_guest_lies": "in the site", "formation_energy_eV": {"rev-vdW-DF2": -3.02, "RPBE": -2.45, "BEEF-vdW": -2.86, "r²SCAN+rVV10": -3.03, "range": "0.58 eV, 20% of their mean size", "signs": "agree"}, "energy_over_that_at_5.2_Å_eV": {"rev-vdW-DF2": -2.86, "RPBE": -2.83, "BEEF-vdW": -2.87, "r²SCAN+rVV10": -3.08, "range": "0.25 eV, 9% of their mean size", "signs": "agree"}, "in_rev-vdW-DF2": {"move_off_the_site_Å": 0.14, "height_over_the_clean_face's_outermost_atoms_Å": 0.14, "nearest_neighbours_Å": {"Mo": [2.64, 2.73, 2.73, 2.73, 3.01, 3.01, 3.01]}, "bader_charge_e": -0.63, "largest_move_of_a_film_atom_Å": 0.06, "it_and_its_neighbours_Å": "As 0.00 0.00 0.14; Mo 0.00 0.00 -2.50; Mo -2.59 0.00 -0.72; Mo 1.29 -2.24 -0.72; Mo 1.29 2.24 -0.72; Mo -1.26 -2.19 -1.50; Mo 2.53 0.00 -1.50; Mo -1.26 2.19 -1.50"}}, {"site_under_the_outermost_atoms_Å": 0.7, "the_guest_lies": "in the site", "formation_energy_eV": {"rev-vdW-DF2": -1.87, "RPBE": -1.34, "BEEF-vdW": -1.72, "r²SCAN+rVV10": -1.84, "range": "0.53 eV, 31% of their mean size", "signs": "agree"}, "energy_over_that_at_5.2_Å_eV": {"rev-vdW-DF2": -1.71, "RPBE": -1.73, "BEEF-vdW": -1.73, "r²SCAN+rVV10": -1.89, "range": "0.18 eV, 10% of their mean size", "signs": "agree"}, "in_rev-vdW-DF2": {"move_off_the_site_Å": 0.23, "height_over_the_clean_face's_outermost_atoms_Å": -0.49, "nearest_neighbours_Å": {"Mo": [2.68, 2.68, 2.68, 2.71, 2.71, 2.72, 2.87, 3.25, 3.26, 3.26]}, "bader_charge_e": -0.75, "largest_move_of_a_film_atom_Å": 0.08, "it_and_its_neighbours_Å": "As 0.00 0.00 -0.49; Mo -1.32 2.29 -0.05; Mo -1.32 -2.29 -0.05; Mo 2.64 0.00 -0.05; Mo -2.53 0.00 -1.47; Mo 1.27 2.19 -1.47; Mo 1.27 -2.20 -1.47; Mo 0.00 0.00 -3.36; Mo -1.28 2.23 -2.49; Mo -1.28 -2.23 -2.49; Mo 2.58 0.00 -2.49"}}, {"site_under_the_outermost_atoms_Å": 2.5, "the_guest_lies": "in the site", "formation_energy_eV": {"rev-vdW-DF2": 0.04, "RPBE": 0.58, "BEEF-vdW": 0.21, "r²SCAN+rVV10": 0.26, "range": "0.54 eV, 198% of their mean size", "signs": "agree"}, "energy_over_that_at_5.2_Å_eV": {"rev-vdW-DF2": 0.2, "RPBE": 0.2, "BEEF-vdW": 0.2, "r²SCAN+rVV10": 0.21, "range": "0.01 eV, 5% of their mean size", "signs": "agree"}, "in_rev-vdW-DF2": {"move_off_the_site_Å": 0.11, "height_over_the_clean_face's_outermost_atoms_Å": -2.56, "nearest_neighbours_Å": {"Mo": [2.48, 2.66, 2.73, 2.73, 2.73, 2.8, 2.8, 2.8]}, "bader_charge_e": -0.58, "largest_move_of_a_film_atom_Å": 0.08, "it_and_its_neighbours_Å": "As 0.00 0.00 -2.56; Mo 0.00 0.00 -0.08; Mo 0.00 0.00 -5.22; Mo 1.30 2.26 -3.36; Mo 1.30 -2.26 -3.36; Mo -2.61 0.00 -3.36; Mo 2.57 0.00 -1.44; Mo -1.28 2.22 -1.44; Mo -1.28 -2.22 -1.44"}}, {"site_under_the_outermost_atoms_Å": 5.2, "the_guest_lies": "in the site", "formation_energy_eV": {"rev-vdW-DF2": -0.16, "RPBE": 0.38, "BEEF-vdW": 0.01, "r²SCAN+rVV10": 0.05, "range": "0.54 eV, 360% of their mean size", "signs": "differ"}, "in_rev-vdW-DF2": {"move_off_the_site_Å": 0.02, "height_over_the_clean_face's_outermost_atoms_Å": -5.17, "nearest_neighbours_Å": {"Mo": [2.66, 2.73, 2.73, 2.73, 2.73, 2.74, 2.74, 2.74, 3.15, 3.15, 3.15, 3.23, 3.23, 3.23]}, "bader_charge_e": -0.69, "largest_move_of_a_film_atom_Å": 0.03, "it_and_its_neighbours_Å": "As 0.00 0.00 -5.17; Mo 0.00 0.00 -7.84; Mo 0.00 0.00 -2.44; Mo -2.56 0.00 -6.13; Mo 1.28 2.22 -6.13; Mo 1.28 -2.22 -6.13; Mo -1.30 2.25 -4.28; Mo -1.30 -2.25 -4.28; Mo 2.59 0.00 -4.28; Mo -2.58 0.00 -3.35; Mo 1.29 -2.23 -3.35; Mo 1.29 2.23 -3.35; Mo -1.30 2.25 -7.10; Mo -1.30 -2.25 -7.10; Mo 2.60 0.00 -7.10"}}], "run_times": ["rev-vdW-DF2 single points on a crystal at several volumes in VASP (1 atoms): 353 s on 16 vCPUs (AMD EPYC).", "RPBE single points on a crystal at several volumes in VASP (1 atoms): 25 s on 16 vCPUs (AMD EPYC).", "BEEF-vdW single points on a crystal at several volumes in VASP (1 atoms): 420 s on 16 vCPUs (AMD EPYC).", "r²SCAN+rVV10 single points on a crystal at several volumes in VASP (1 atoms): 94 s on 16 vCPUs (AMD EPYC).", "a search with the learned potential PET-MAD, 5 runs (36 atoms): 34 to 46 s each on 16 vCPUs (AMD EPYC).", "rev-vdW-DF2 relaxation of a slab in VASP, with the learned potential PET-MAD choosing the steps, 6 runs (36 atoms): 427 to 806 s each on 16 vCPUs (AMD EPYC, Intel Xeon).", "rev-vdW-DF2 single point on a slab in VASP, with Bader's charges by critic2, 5 runs (36 atoms): 460 to 730 s each on 16 vCPUs (AMD EPYC, Intel Xeon).", "RPBE, BEEF-vdW and r²SCAN+rVV10 single points on a slab in VASP, 5 runs (36 atoms): 1,402 to 3,200 s each on 16 vCPUs (AMD EPYC, Intel Xeon).", "rev-vdW-DF2 test for spin in VASP, 5 runs (36 atoms): 1,071 to 1,702 s each on 16 vCPUs (AMD EPYC, Intel Xeon).", "rev-vdW-DF2 relaxation of a molecule, and its single points in four functionals, in VASP, 2 runs (2 to 4 atoms): 132 to 254 s each on 16 vCPUs (AMD EPYC)."]}